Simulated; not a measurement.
{"formula": "K6Be8O11", "space_group": "P-1", "property": "electric field gradients and quadrupole couplings", "method": {"name": "r²SCAN", "program": "dft", "known_error": "In our tests on 74 crystals, 83 quadrupole couplings of various elements lay typically 10% from the measured ones, and within 25% four times in five, though small ones can be far off."}, "notes": ["The gradients are for atoms at rest. Vzz is the tensor's principal value of largest size. A coupling is the size of eQVzz/h, for the isotope's tabulated quadrupole moment Q (Stone, IAEA, INDC(NDS)-0833, 2021). A site's number counts its element's sites in the structure's order.", "The remaining notes are on the crystal's structure and ground state.", "The gap in r²SCAN is typically 20 to 30% too narrow, by our tests."], "caution": "Some of these results are doubtful; see the notes after them.", "values": {"sites": {"K1": {"Vzz_1e21_V_per_m2": -5.47, "asymmetry": 0.46, "Vzz_axis": "at 26° to its shortest bond (to O)", "isotope": "39K", "quadrupole_coupling_size_MHz": 7.97, "highest_NQR_line_MHz": 4.12}, "K2": {"Vzz_1e21_V_per_m2": -3.89, "asymmetry": 0.83, "Vzz_axis": "at 46° to its shortest bond (to O)", "isotope": "39K", "quadrupole_coupling_size_MHz": 5.67, "highest_NQR_line_MHz": 3.14}, "K3": {"Vzz_1e21_V_per_m2": 3.91, "asymmetry": 0.79, "Vzz_axis": "at 87° to its shortest bond (to O)", "isotope": "39K", "quadrupole_coupling_size_MHz": 5.7, "highest_NQR_line_MHz": 3.13}, "Be1": {"Vzz_1e21_V_per_m2": 1.26, "asymmetry": 0.07, "isotope": "9Be", "quadrupole_coupling_size_MHz": 1.61, "highest_NQR_line_MHz": 0.806}, "Be2": {"Vzz_1e21_V_per_m2": -0.29, "asymmetry": 0.9, "isotope": "9Be", "quadrupole_coupling_size_MHz": 0.374, "highest_NQR_line_MHz": 0.211}, "Be3": {"Vzz_1e21_V_per_m2": 1.29, "asymmetry": 0.19, "isotope": "9Be", "quadrupole_coupling_size_MHz": 1.65, "highest_NQR_line_MHz": 0.83}, "Be4": {"Vzz_1e21_V_per_m2": -0.163, "asymmetry": 0.71, "isotope": "9Be", "quadrupole_coupling_size_MHz": 0.209, "highest_NQR_line_MHz": 0.113}, "O1": {"Vzz_1e21_V_per_m2": -5.86, "asymmetry": 0.32, "isotope": "17O", "quadrupole_coupling_size_MHz": 3.63, "highest_NQR_line_MHz": 1.07}, "O2": {"Vzz_1e21_V_per_m2": 2.02, "asymmetry": 0.79, "isotope": "17O", "quadrupole_coupling_size_MHz": 1.25, "highest_NQR_line_MHz": 0.343}, "O3": {"Vzz_1e21_V_per_m2": -3.72, "asymmetry": 0.71, "isotope": "17O", "quadrupole_coupling_size_MHz": 2.3, "highest_NQR_line_MHz": 0.639}, "O4": {"Vzz_1e21_V_per_m2": 1.97, "asymmetry": 0.71, "isotope": "17O", "quadrupole_coupling_size_MHz": 1.22, "highest_NQR_line_MHz": 0.338}, "O5": {"Vzz_1e21_V_per_m2": -1.76, "asymmetry": 0.46, "isotope": "17O", "quadrupole_coupling_size_MHz": 1.09, "highest_NQR_line_MHz": 0.314}, "O6": {"Vzz_1e21_V_per_m2": -3.66, "asymmetry": 0.43, "isotope": "17O", "quadrupole_coupling_size_MHz": 2.27, "highest_NQR_line_MHz": 0.658}}}, "structure": {"cell": {"a": 5.843, "b": 6.589, "c": 8.762, "alpha": 101.15, "beta": 99.28, "gamma": 103.47}, "sites": [["K", "2i", 0.0373, 0.2564, 0.559], ["K", "2i", 0.2172, 0.386, 0.9878], ["K", "2i", 0.2496, 0.7979, 0.8076], ["Be", "2i", 0.1882, 0.9959, 0.1456], ["Be", "2i", 0.4464, 0.4389, 0.3688], ["Be", "2i", 0.4722, 0.7578, 0.2577], ["Be", "2i", 0.4787, 0.1409, 0.4494], ["O", "1a", 0, 0, 0], ["O", "2i", 0.2786, 0.1768, 0.3038], ["O", "2i", 0.2844, 0.7952, 0.1281], ["O", "2i", 0.3505, 0.6097, 0.4915], ["O", "2i", 0.3848, 0.0467, 0.5995], ["O", "2i", 0.4511, 0.4541, 0.7631]], "relaxed_in": "r²SCAN", "starting_structure": "a guess, made by putting other elements into another crystal's structure, and relaxing or resizing it with learned potentials"}, "ground_state": {"method": "r²SCAN", "program": "dft", "energy_above_hull_meV_per_atom": 1, "magnetic_order": "none"}, "notes_on_the_results": {"notes": ["Where the asymmetry is near 1, Vzz's sign and axis say little."]}, "run_times": {"this_property": ["r²SCAN single point with electric field gradients (25 atoms, 140 k-points): 12 s on 16 vCPUs (Intel Xeon)."]}}